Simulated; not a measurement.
{"formula": "Nd5As4O12Cl3", "space_group": "P2/c", "property": "Bader charges", "method": {"name": "r²SCAN, with Bader's analysis of the density", "program": "our DFT code", "known_error": "In our tests on ten compounds of lanthanides with 4f in the core, our DFT code's charge on the lanthanide was 0.03 to 0.08 e higher than VASP's, and no other element's differed by more."}, "notes": ["Sites are numbered by element in the order of the structure's list, and are given only where an element's atoms differ by 0.05 e or more.", "A Bader charge is not an oxidation state: in a salt it's usually smaller, and in an alloy it also counts how the atoms share the space.", "Our own script averages the atoms' charges, and gives any maximum of the density on a bond between two like atoms of a non-metal or metalloid to those atoms.", "The remaining notes are on the crystal's structure and ground state.", "Nd is calculated as trivalent, with its 4f electrons held in the core, so their moment and levels are left out. Its PAW file is pslibrary's, regenerated with an added f projector that was set by agreement with VASP.", "The gap in r²SCAN is usually too narrow, but the 4f levels that are left out, above all Pr's and Tb's, can really lie inside a wide gap, and make the real one narrower still."], "values": {"mean_charges_e": {"Nd": 2.26, "As": 1.76, "O": -1.33, "Cl": -0.78}, "charges_of_unlike_sites_e": {"Nd1": 2.3, "Nd2": 2.28, "Nd3": 2.23}, "mean_basin_volumes_Å3": {"Nd": 16.6, "As": 15.6, "O": 13.5, "Cl": 28.3}}, "structure": {"cell": {"a": 10.289, "b": 5.442, "c": 16.91, "beta": 123.94}, "sites": [["Nd", "2e", 0, 0.2093, 0.25], ["Nd", "4g", 0.0043, 0.263, 0.5852], ["Nd", "4g", 0.3419, 0.2443, 0.5336], ["As", "4g", 0.2564, 0.263, 0.1494], ["As", "4g", 0.2706, 0.2383, 0.8618], ["O", "4g", 0.0908, 0.3207, 0.1527], ["O", "4g", 0.1382, 0.1563, 0.7431], ["O", "4g", 0.1746, 0.0131, 0.0641], ["O", "4g", 0.1809, 0.4917, 0.8792], ["O", "4g", 0.1862, 0.4992, 0.0558], ["O", "4g", 0.1914, 0.0144, 0.9031], ["Cl", "2f", 0.5, 0.7546, 0.25], ["Cl", "4g", 0.4946, 0.2544, 0.4181]], "relaxed_in": "r²SCAN", "starting_structure": "a calculated one from the Materials Project"}, "ground_state": {"method": "r²SCAN", "program": "our DFT code", "energy_above_hull_meV_per_atom": 0, "magnetic_order_without_4f_moments": "none"}, "run_times": {"this_property": ["Our DFT code, r²SCAN single point with Bader charges (48 atoms, 60 k-points): 45 s on 16 vCPUs (AMD EPYC)."]}}